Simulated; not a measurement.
{"formula": "Ba4SbPO", "space_group": "I4mm", "property": "quasiparticle band gap", "method": {"name": "G₀W₀ from r²SCAN, without phonons or spin–orbit coupling, but for the values that name the coupling", "program": "dft", "known_error": "In our tests on 25 oxides such as SnO₂, CaO and LaAlO₃, G₀W₀ from r²SCAN missed 12 measured band gaps by 0.4 eV on average, either way, and lay 0.3 above 13 edges of absorption."}, "notes": ["For the gap with spin–orbit coupling, each band edge is moved as the coupling moves it in r²SCAN.", "The DFT code gives the quasiparticle levels, and our own scripts extrapolate them in plane waves and k-points and interpolate them onto a denser mesh of k-points.", "Coordinates of k are in the reciprocal axes of the conventional cell."], "values": {"band_gap_eV": 1.53, "gap_type": "direct", "valence_top_at": "zone-boundary point k = (0, 0, 1)", "conduction_bottom_at": "zone-boundary point k = (0, 0, 1)", "least_direct_gap_eV": 1.53, "numerical_error_eV": 0.06, "quasiparticle_weight_at_valence_top": 0.75, "quasiparticle_weight_at_conduction_bottom": 0.78, "gap_between_the_same_states_in_r²SCAN_eV": 0.94, "gap_between_the_same_states_with_bare_exchange_eV": 5.8, "band_gap_with_spin_orbit_eV": 1.41, "least_direct_gap_with_spin_orbit_eV": 1.41}, "structure": {"cell": {"a": 5.131, "c": 18.069}, "sites": [["Ba", "2a", 0, 0, 0], ["Ba", "2a", 0, 0, 0.3591], ["Ba", "4b", 0, 0.5, 0.1623], ["Sb", "2a", 0, 0, 0.8057], ["P", "2a", 0, 0, 0.536], ["O", "2a", 0, 0, 0.1414]], "relaxed_in": "r²SCAN+rVV10", "starting_structure": "a calculated one from the Alexandria database"}, "ground_state": {"method": "r²SCAN+rVV10", "program": "dft", "energy_above_hull_meV_per_atom": 2, "band_gap_eV": 0.91, "band_gap_with_spin_orbit_eV": 0.79, "magnetic_order": "none"}, "notes_on_the_results": {"notes": ["G₀W₀ starts from r²SCAN without rVV10, whose gap on this structure is 0.94 eV.", "On 72 k-points, with the screening and the empty bands cut off at 100 eV, G₀W₀'s gap is an unconverged 1.40 eV. Extrapolating the mesh, from 32 and 72 points, changes that by +0.01 eV. Extrapolating the basis, by runs with harder PAW files and cutoffs of up to 260 eV on a coarser mesh, and by a remainder that is fitted to higher cutoffs in small cells, changes it by +0.12 eV. The numerical error is about ±0.06 eV, mostly from the basis."]}, "run_times": {"this_property": ["G₀W₀@r²SCAN quasiparticle energies with their ground state, 4 runs (7 atoms): from 16 s (2×2×2 k-mesh, 573 bands, 100 eV screening cutoff) to 68 s (2×2×2 k-mesh, 1,181 bands, 165 eV screening cutoff) on 4 vCPUs (Intel Xeon), summing to 2.9 min.", "G₀W₀@r²SCAN quasiparticle energies with their ground state, 2 runs (7 atoms): 60 s (72 k-points, 573 bands, 100 eV screening cutoff) and 1.8 min (2×2×2 k-mesh, 2,300 bands, 260 eV screening cutoff) on 16 vCPUs (Intel Xeon).", "r²SCAN+rVV10 single point with band energies (7 atoms, 100 k-points, bands at 10 k-points): 8 s on 4 vCPUs (Intel Xeon).", "r²SCAN single point, 2 runs (7 atoms): 9 s (75 k-points) and 14 s (200 k-points) on 4 vCPUs (AMD EPYC).", "r²SCAN single point with band energies, 2 runs (7 atoms, 100 k-points): 11 s (bands at 3 k-points) and 23 s (bands at 60 k-points) on 4 vCPUs (AMD EPYC).", "r²SCAN+SOC single point with band energies (7 atoms, 64 k-points, with a search for the band edges over many further k-points): 16 s on 16 vCPUs (Intel Xeon).", "Together these used 65 vCPU-minutes."]}}